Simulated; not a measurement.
{"formula": "Ta6MnFe", "space_group": "I4/mmm", "property": "magnetic ordering temperature, exchange couplings and magnons", "method": {"name": "r²SCAN linear response, with a classical Monte Carlo", "program": "The DFT code and UppASD 6.0.2"}, "notes": ["The spins are turned slightly, with all the electrons free to relax, and the energy is mapped on E = −Σ J e·e over pairs of unit vectors, so a positive J favours parallel spins.", "The model leaves out anisotropy, which can hold a collinear order against a small gain.", "The Curie–Weiss temperature is much rougher than an ordering temperature, and can have the wrong sign where couplings compete.", "A coupling's neighbours are the number of such pairs that an atom of its first site has, on average.", "An element's sites are numbered as they come in the structure.", "The values leave out spin–orbit coupling.", "The remaining notes are on the crystal's structure and ground state.", "r²SCAN puts the magnetic metals Cr, Fe and Co too low in energy beside many of their compounds, so one that has been made can seem unstable, most of all where that element is among its competing phases.", "r²SCAN can give a metal moments that are too large, or that the real one lacks, and can choose the wrong order."], "caution": "Some of these results are doubtful; see the notes after them.", "values": {"neel_temperature_K": null, "mean_field_temperature_K": null, "curie_weiss_temperature_K": 393, "model_keeps_the_order": false, "magnon_bandwidth_meV": null, "mean_spins_by_hirshfeld_partitioning_μB": {"Mn": 0.44, "Fe": 1.56}, "chief_couplings": [{"pair": "Mn–Fe", "distance_Å": 3.14, "neighbours": 4, "spins": "parallel", "J_meV": 8.9}, {"pair": "Mn–Fe", "distance_Å": 6.58, "neighbours": 2, "spins": "opposed", "J_meV": 1.9}, {"pair": "Mn–Fe", "distance_Å": 9.1, "neighbours": 8, "spins": "opposed", "J_meV": -0.24}, {"pair": "Fe–Fe", "distance_Å": 4.44, "neighbours": 4, "spins": "parallel", "J_meV": 5.2}, {"pair": "Fe–Fe", "distance_Å": 6.28, "neighbours": 4, "spins": "parallel", "J_meV": 14.8}, {"pair": "Fe–Fe", "distance_Å": 12.55, "neighbours": 4, "spins": "parallel", "J_meV": 0.9}, {"pair": "Mn–Mn", "distance_Å": 6.28, "neighbours": 4, "spins": "parallel", "J_meV": 0.7}]}, "structure": {"cell": {"a": 4.439, "c": 13.164}, "sites": [["Ta", "4e", 0, 0, 0.2498], ["Ta", "8g", 0, 0.5, 0.1144], ["Mn", "2a", 0, 0, 0], ["Fe", "2b", 0, 0, 0.5]], "relaxed_in": "r²SCAN", "starting_structure": "a calculated one from the Alexandria database"}, "ground_state": {"method": "r²SCAN", "program": "dft", "energy_above_hull_meV_per_atom": 54, "magnetic_order": "antiferromagnetic", "kind_of_order_is_decided_in_this_method": false}, "notes_on_the_results": {"notes": ["In this calculation it is a metal. The moment on Ta2 (0.24 μB) counts as induced, and not as a spin. Induced moments are by Hirshfeld's partitioning. The spins of Mn and Fe are given the atoms' own moments, by Hirshfeld's partitioning, since the DFT code's figure for the moment that turns with each is much smaller, or of the other sign. The magnons depend on that choice, and are rough.", "All of one atom's couplings add up to: Mn +39.5, Fe +124 meV. In such a sum each counts as positive where it favours this order. The model fades them out between 12 and 24 Å, and each sum is of the faded ones, though the chief couplings are given whole. In the model, parallel spins lie 0.46 meV per spin below this order, with the structure held.", "Cooled in UppASD, the model ends in another collinear order, 0.46 meV per spin below this order. That gain is 1.1% of the cooled state's energy. In that state the Mn–Fe pairs at 6.58 Å that are opposed in this order have a mean cosine of +1.00, and the Mn–Fe pairs at 9.10 Å that are opposed in this order have a mean cosine of +1.00.", "In a classical Monte Carlo (UppASD) the cooled state orders at 283 K, against 396 K in mean field. Since that state isn't the collinear order that was calculated, neither of its temperatures is given as a value. Couplings from small turns may not hold so far from the calculated order, so they suggest only that turning some spins would lower it. Pairs with the small moments of Mn carry 51% of the couplings. Such moments change their size as they turn, which the model leaves out, so the temperatures are rough.", "The response is on a k-mesh of 432 points, with a smearing of 0.1 eV.", "A metal's distant couplings converge slowly. In our test on 142 metals of up to 16 atoms, by the force theorem, a k-mesh 1.5 times as fine, with the couplings faded out by 36 Å, changed the mean-field temperature by a median 1%. It changed those stiffnesses and magnon speeds that we would give as values by a median 3%, and one in ten by over 14%, and it reversed the order's stability against small turns in 9 of the metals.", "The remaining notes are on the crystal's structure and ground state.", "The magnetic order is undecided, since the lowest states are too close to rank with confidence."]}, "run_times": {"this_property": ["r²SCAN single point (16 atoms, 64 k-points, spin-polarised, light settings): 16 s on 4 vCPUs (AMD EPYC).", "r²SCAN single point with exchange couplings (16 atoms, 432 k-points, spin-polarised): 13 min on 16 vCPUs (Intel Xeon).", "UppASD, classical Heisenberg Monte Carlo temperature scan with the model's ground state (4 spins and 1,836 couplings per cell, supercells of some thousands of spins): 19 min on 2 vCPUs (Intel Xeon).", "Together these used 4.1 vCPU-hours."]}}